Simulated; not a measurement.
{"formula": "SiC", "space_group": "P3m1", "property": "point defect", "of": {"defect": "P on C's site", "site": ["C", "1a", 0, 0, 0.6752]}, "method": {"name": "DD-RSH-CAM supercell at one k-point, with the atoms held where r²SCAN left them after a search in PBEsol, and corrected for its size", "program": "VASP 6.6.1, with our DFT code for the band gap and the permittivities, and pydefect 0.10.1 for the correction", "known_error": "Seventeen donors' levels were 0.19 eV from measured ones on average, but the six deeper than 0.1 eV were 0.4 off and the worst 1.7."}, "notes": ["The exact exchange is cut off at 7.6 Å, the radius of a sphere of the supercell's volume, but the nearest images lie only 9.2 Å apart. A bond's or an ion's electrons spread over an Å or two, so they partly exchange with their own copies, which lowers the valence band, and can put a level in DD-RSH-CAM too high in the gap by perhaps 0.2 eV.", "The remaining notes are on the crystal's structure and ground state.", "The gap in r²SCAN is typically 20 to 30% too narrow, by our tests."], "caution": "Some of these results are doubtful; see the notes after them.", "structure": {"cell": {"a": 3.078, "c": 25.182}, "sites": [["Si", "1a", 0, 0, 0], ["Si", "1a", 0, 0, 0.2001], ["Si", "1a", 0, 0, 0.4001], ["Si", "1a", 0, 0, 0.6002], ["Si", "1b", "1/3", "2/3", 0.1001], ["Si", "1b", "1/3", "2/3", 0.5002], ["Si", "1b", "1/3", "2/3", 0.8001], ["Si", "1c", "2/3", "1/3", 0.3001], ["Si", "1c", "2/3", "1/3", 0.7], ["Si", "1c", "2/3", "1/3", 0.9001], ["C", "1a", 0, 0, 0.075], ["C", "1a", 0, 0, 0.275], ["C", "1a", 0, 0, 0.4751], ["C", "1a", 0, 0, 0.6752], ["C", "1b", "1/3", "2/3", 0.1753], ["C", "1b", "1/3", "2/3", 0.5754], ["C", "1b", "1/3", "2/3", 0.8753], ["C", "1c", "2/3", "1/3", 0.3753], ["C", "1c", "2/3", "1/3", 0.775], ["C", "1c", "2/3", "1/3", 0.9751]], "relaxed_in": "r²SCAN", "starting_structure": "a measured one from the Crystallography Open Database"}, "values": {"stable_charges": null, "transition_levels": null}, "ground_state": {"method": "r²SCAN", "program": "our DFT code", "energy_above_hull_meV_per_atom": 0, "magnetic_order": "none"}, "notes_on_the_results": {"notes": ["Charges from +1 to −1 were calculated, in a supercell of 180 atoms whose images lie 9.2 Å apart. There, at one mean-value k-point, away from Γ, VASP relaxed twelve defect structures with PBEsol, and then, with r²SCAN, the best at each charge that the defect held. A relaxation stops, often at its first step in the second functional, once it is predicted to gain under 4 meV more in the first or 8 meV in the second, and that gain is counted. One that runs out of steps may have up to 50 meV left. The size correction (after Kumagai and Oba) uses a static permittivity of 9.8 to 10.3 by axis. Of three sites it is on the one that is lowest at a charge of +1, by 0.02 and 0.09 eV in PBEsol. Its other charges were started only there, and on another site its levels may differ. Of the ten sites that C has, only three were calculated.", "VASP then ran DD-RSH-CAM on three of the defect's structures and on the perfect cell, with the atoms held. Those are the states that were stable in r²SCAN or might become so, and the hybrid hasn't tested any other charge. The valence-band top is the perfect cell's highest level, moved by r²SCAN's step from its k-point to the true top, and the gap of 3.1 eV is DD-RSH-CAM's by our DFT code. DD-RSH-CAM's share of exact exchange falls from 100% at short range to 15% at long range, which is the inverse of the crystal's electronic permittivity, and is half way between at 0.3 Å.", "Its levels in DD-RSH-CAM aren't settled, since the exact exchange reaches too far for a supercell of this shape.", "Counting from the valence-band top, the study from r²SCAN's energies, in HSE06's gap of 2.9 eV, has (+1/0) shallow, about 0.065 eV from the conduction-band bottom by a hydrogen-like model.", "These further numbers aren't settled. By DD-RSH-CAM's own states, at +1, 0 and −1, (+1/0) lies 0.15 eV below the conduction-band bottom.", "The remaining notes are on the crystal's structure and ground state.", "Another structure of this formula is level with the crystal within the error of its estimate. The estimate rests on a stored DFT result in VASP's r²SCAN, shifted by a fit to the scale of our DFT code's r²SCAN. Only the shift depends on a structure that a learned potential relaxed."]}, "run_times": {"this_property": ["Our DFT code, r²SCAN DFPT permittivity and Born charges with their ground state (20 atoms, 64 k-points, further k-points of its own for the field's response): 38 s on 16 vCPUs (AMD EPYC).", "Our DFT code, RPA@r²SCAN dielectric matrix at one q-point with its ground state (20 atoms, 9 k-points, 862 empty bands, 150 eV screening cutoff): 17 s on 16 vCPUs (AMD EPYC).", "Our DFT code, DD-RSH-CAM single point (20 atoms, 64 k-points): 38 s on 16 vCPUs (AMD EPYC).", "Our DFT code, r²SCAN single point (20 atoms, 64 k-points): 9 s on 4 vCPUs (AMD EPYC 7R13).", "Our DFT code, HSE06 single point (20 atoms, 64 k-points): 28 s on 16 vCPUs (AMD EPYC).", "Our DFT code, r²SCAN single point with band energies (20 atoms, 144 k-points, bands at 4 k-points): 10 s on 4 vCPUs (Intel Xeon 6975P-C).", "Our DFT code, r²SCAN DFPT Γ-point phonons, permittivity and Born charges with their ground state (20 atoms, 64 k-points, further k-points of its own for the field's response): 5 s on one H100 GPU.", "pydefect, finite-size charge corrections, 14 runs: 3 to 5 s each on 4 vCPUs, summing to 56 s.", "Its runs, timed or not, include those on the perfect crystal, and the semilocal search for the defect's structures."]}}